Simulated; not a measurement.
{"formula": "TlC3H2Se", "space_group": "P-1", "property": "relaxed structure and formation energy", "method": {"name": "r²SCAN", "program": "our DFT code", "known_error": "On compounds other than oxides and halides in our tests, it missed measured formation enthalpies by 0.06 eV per atom and volumes by 1.6% on average. Its competing phases and elements may have used any of our builds. Put on one zero, their energies agreed within 0.13 meV per atom in nine of ten, but about one magnetic run in fifty ended in another state."}, "notes": ["The values with spin–orbit coupling rest on a further run, with no atom moved. All the others leave it out. In our tests on six compounds, our DFT code and VASP differed by 0.01 eV per atom on average in the coupling's effect on the formation energy.", "The hull is built from a list of measured and predicted phases of these elements, in the same method. Most of those were relaxed by a learned potential and then loosely by DFT, which in a few left the potential's cell as it was.", "Without spin–orbit coupling, which lowers free atoms of Tl, Pb, Bi and Po, the cohesive energy is too high.", "The formation energy leaves out zero-point energy, which matters with so much hydrogen.", "An organic compound can lie far above the hull and still keep, since its bonds change only over high barriers.", "A label such as Tl1 counts that element's sites, in the structure's order.", "Our list of phases has no other structure of this formula, so none was compared.", "The gap in r²SCAN is typically 20 to 30% too narrow, by our tests.", "With spin–orbit coupling a gap in r²SCAN is usually too narrow, so it needn't be nearer the real one than the gap without."], "values": {"formation_energy_eV_per_atom": -0.012, "energy_above_hull_meV_per_atom": 188, "cohesive_energy_eV_per_atom": 4.6, "band_gap_eV": 1.75, "gap_is_direct": false, "least_direct_gap_eV": 1.78, "density_g_per_cm3": 4.84, "volume_Å3_per_atom": 15.75, "magnetic_order": "none", "formation_energy_with_spin_orbit_eV_per_atom": 0.007, "band_gap_with_spin_orbit_eV": 1.46, "least_direct_gap_with_spin_orbit_eV": 1.46, "dimensions_of_bonding": 3, "is_polar": false, "nearest_neighbours_Å": {"C–H": 1.08, "C–C": 1.39, "C–Se": 1.92, "Tl–Se": 3.14}, "neighbours": {"Tl1 and Tl2": "4 Se at 3.14 to 3.60 Å and 1 Tl at 3.62 to 3.63 Å [TlSe₄, with angles of 64 to 168°; 1 more Se at 3.85 to 3.87 Å]", "C1 and C6": "2 C at 1.40 Å (118° apart) and 1 Se at 1.92 Å", "C2, C3, C4 and C5": "1 H at 1.08 Å and 2 C at 1.39 to 1.40 Å (C–C–C 121°)", "H1, H2, H3 and H4": "1 C at 1.08 Å", "Se1": "1 C at 1.92 Å and 3 Tl (1 at 3.14, 1 at 3.19 and 1 at 3.26 Å)", "Se2": "1 C at 1.92 Å and 4 Tl at 3.17 to 3.41 Å"}, "shortest_distances_of_other_pairs_Å": {"Tl–C": 3.56}, "lowest_mixture_of_other_formulas": [{"formula": "CH4", "space_group": "I-43m", "share_of_atoms": 0.357, "formation_energy_eV_per_atom": -0.259, "structure_is_from": "the Materials Project"}, {"formula": "C", "share_of_atoms": 0.357}, {"formula": "TlSe", "space_group": "I4/mcm", "share_of_atoms": 0.286, "formation_energy_eV_per_atom": -0.377, "structure_is_from": "the Materials Project"}], "energy_above_that_mixture_meV_per_atom": 188}, "measured": ["Measured at 298 K: a = 6.674 Å, b = 6.850 Å, c = 9.826 Å, α = 72.51°, β = 84.79° and γ = 88.66° (Stone et al., Acta Crystallographica B, 2011; COD 2104979). The relaxed volume is 3.3% larger. In the measured cell, the relaxed fractional coordinates put every atom within 0.27 Å of its measured place. One C atom's 2 nearest C in the measured crystal lie at a mean of 1.45 Å, and in the relaxed one the same atoms lie at a mean of 1.40 Å. Either the calculation or the measurement may be at fault, since published coordinates are often much less sure than the cell.", "Measured: volume 15.24 Å³/atom (298 K, diffraction)."], "structure": {"cell": {"a": 6.749, "b": 7.004, "c": 9.885, "alpha": 71.04, "beta": 86.13, "gamma": 88.98}, "sites": [["Tl", "2i", 0.0511, 0.1006, 0.1414], ["Tl", "2i", 0.4837, 0.4019, 0.852], ["C", "2i", 0.0201, 0.519, 0.3531], ["C", "2i", 0.1164, 0.3635, 0.5962], ["C", "2i", 0.1361, 0.3817, 0.4516], ["C", "2i", 0.3615, 0.8668, 0.5905], ["C", "2i", 0.3793, 0.8878, 0.4453], ["C", "2i", 0.4819, 0.9782, 0.6476], ["H", "2i", 0.2088, 0.2561, 0.67], ["H", "2i", 0.2518, 0.7623, 0.6594], ["H", "2i", 0.2423, 0.287, 0.4163], ["H", "2i", 0.2845, 0.7975, 0.4054], ["Se", "2i", 0.0479, 0.5431, 0.1538], ["Se", "2i", 0.4515, 0.9539, 0.8468]], "relaxed_in": "r²SCAN", "before_relaxation": {"source": "a measured one from the Crystallography Open Database", "space_group": "P-1", "cell": {"a": 6.674, "b": 6.85, "c": 9.826, "alpha": 72.51, "beta": 84.79, "gamma": 88.66}, "sites": [["Tl", "2i", 0.0419, 0.089, 0.1465], ["Tl", "2i", 0.4477, 0.4039, 0.8539], ["C", "2i", 0.0302, 0.5218, 0.3485], ["C", "2i", 0.1288, 0.3661, 0.5982], ["C", "2i", 0.159, 0.3879, 0.4467], ["C", "2i", 0.36, 0.8505, 0.5939], ["C", "2i", 0.3813, 0.8753, 0.4418], ["C", "2i", 0.4787, 0.9753, 0.6521], ["H", "2i", 0.2249, 0.2662, 0.6715], ["H", "2i", 0.2555, 0.7389, 0.6639], ["H", "2i", 0.2777, 0.3042, 0.4069], ["H", "2i", 0.2927, 0.7821, 0.3983], ["Se", "2i", 0.0697, 0.5502, 0.1507], ["Se", "2i", 0.4509, 0.943, 0.8507]]}}, "notes_on_the_results": {"notes": ["DFT reaches this structure both by itself and after a learned potential has taken the relaxation's first steps. No distortion of lower symmetry was looked for, except any that an order of spins or orbitals brings, so the crystal may be unstable against one.", "Through its 4 Se, each Tl shares edges with 3 Tl, and corners with 6 Tl (Tl–Se–Tl 91 to 168°). That count leaves out C.", "The formation energy is relative to hcp Tl, graphite, H₂ molecules and trigonal Se.", "No moments survive from a start with parallel spins.", "The band gap is indirect, from the zone-boundary point k = (0.5, −0.5, 0) to a point near k = (0.02, 0.48, 0.35). The least direct gap lies at the zone-boundary point k = (0.5, −0.5, 0). Here k is in the reciprocal axes of the conventional cell."]}, "run_times": {"relaxation_and_ground_state": ["The learned potential PET-MAD, first guess at the structure, which DFT may not use (28 atoms): 22 s on 4 vCPUs (Intel Xeon).", "Our DFT code, r²SCAN single point, 2 runs (28 atoms, 24 k-points, spin-polarised): 11 to 16 s each on 16 vCPUs (AMD EPYC).", "Our DFT code, r²SCAN single point (28 atoms, 18 k-points): 12 s on 4 vCPUs (AMD EPYC).", "Our DFT code, r²SCAN relaxation, 4 runs (28 atoms): from 12 s (18 k-points, 6 steps) to 24 s (24 k-points, 10 steps) on 16 vCPUs (AMD EPYC), summing to 70 s.", "Our DFT code, r²SCAN single point with band energies, 3 runs (28 atoms, 24 k-points): from 14 s (bands at 45 k-points) to 18 s (bands at 107 k-points) on 16 vCPUs (AMD EPYC), summing to 48 s.", "Our DFT code, r²SCAN+SOC single point with band energies, 2 runs (28 atoms, 18 k-points): 20 s (bands at 13 k-points) and 25 s (with a search for the band edges over many further k-points) on 16 vCPUs (AMD EPYC).", "Together these used 53 vCPU-minutes."]}}